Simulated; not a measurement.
{"formula": "K2MgCl4", "space_group": "I4/mmm", "property": "Bader charges", "method": {"name": "r²SCAN+rVV10, with Bader's analysis of the density", "program": "our DFT code", "known_error": "In our tests on over 100 crystals, our DFT code's and VASP's mean charges of an element differed by 0.01 e in the median, and by about 0.3 e at most, in perchlorates, where our DFT code's match a calculation with all the electrons."}, "notes": ["A Bader charge is not an oxidation state: in a salt it's usually smaller, and in an alloy it also counts how the atoms share the space.", "Our own script averages the atoms' charges, and gives any maximum of the density on a bond between two like atoms of a non-metal or metalloid to those atoms.", "The remaining notes are on the crystal's structure and ground state.", "The gap of a halide in r²SCAN+rVV10 is typically 25 to 35% too narrow, by our tests."], "caution": "The crystal's structure or ground state is in some doubt; see the notes after the results.", "values": {"mean_charges_e": {"K": 0.88, "Mg": 1.74, "Cl": -0.87}, "mean_basin_volumes_Å3": {"K": 21.9, "Mg": 5.3, "Cl": 33.4}}, "structure": {"cell": {"a": 4.896, "c": 15.502}, "sites": [["K", "4e", 0, 0, 0.3583], ["Mg", "2a", 0, 0, 0], ["Cl", "4c", 0, 0.5, 0], ["Cl", "4e", 0, 0, 0.1612]], "relaxed_in": "r²SCAN+rVV10", "starting_structure": "a calculated one from the Materials Project"}, "ground_state": {"method": "r²SCAN+rVV10", "program": "our DFT code", "energy_above_hull_meV_per_atom": 14, "magnetic_order": "none"}, "notes_on_the_results": {"notes": ["The remaining notes are on the crystal's structure and ground state.", "Only estimates put some other structures of this formula higher, so one may still be lower. They rest partly on a stored DFT result in ABINIT's r²SCAN, shifted by a fit to the scale of our DFT code's r²SCAN+rVV10, and partly on a structure that a learned potential relaxed, and DFT didn't."]}, "run_times": {"this_property": ["Our DFT code, r²SCAN+rVV10 single point with Bader charges (7 atoms, 243 k-points): 10 s on 4 vCPUs (AMD EPYC)."]}}